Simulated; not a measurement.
{"formula": "Sr2ZnAsN", "space_group": "P2_1/m", "property": "surface energy and band edges", "of": {"face": "(0 0 1)", "termination": "Sr, with As at 0.62 Å beneath it as cut"}, "method": {"name": "r²SCAN on a slab, with HSE06 for the band edges that are marked so", "program": "dft", "known_error": "In our tests on ten faces, ionisation energies were on average 0.4 eV off in HSE06 and 0.8 in r²SCAN, and up to 1.1 and 1.7 too low (MgO), and seven faces' affinities 0.3 and 0.4 eV off on average, and up to 0.9 and 1.2; the surface energy is untested."}, "notes": ["The band edges are the crystal's own, and leave out the face's states in the gap.", "The cut breaks 14.4 Sr–As (3.31 Å) bonds per nm², for the two new faces together.", "The slab is bare and stoichiometric. A learned potential (PET-OMat) chose its cut and starting positions, from which r²SCAN relaxed it, with its middle held. A reconstruction may have been missed."], "caution": "Some of these results are doubtful; see the notes after them.", "structure": {"cell": {"a": 6.885, "b": 4.024, "c": 8.589, "beta": 108.11}, "sites": [["Sr", "2e", 0.1851, 0.25, 0.3767], ["Sr", "2e", 0.2015, 0.25, 0.9665], ["Zn", "2e", 0.5355, 0.25, 0.751], ["As", "2e", 0.6789, 0.25, 0.3008], ["N", "2e", 0.8265, 0.25, 0.8278]], "relaxed_in": "r²SCAN", "starting_structure": "a calculated one from the Alexandria database", "slab": {"atoms": 30, "thickness_A": 24.5, "surface_cell": {"a": 4.02, "b": 6.88, "gamma": 90.0}}}, "values": {"surface_energy_J_per_m2": 0.67, "ionisation_energy_eV": 2.31, "electron_affinity_eV": 1.22, "ionisation_energy_hse06_eV": 2.53, "electron_affinity_hse06_eV": 1.02, "gap_at_face_eV": 0.85, "empty_surface_states_below_conduction_bottom_eV": 0.25, "tensile_surface_stress_averaged_over_directions_N_per_m": 0.3, "outer_atoms_move_out_from_slab_middle_A": {"Sr": -0.14}}, "ground_state": {"method": "r²SCAN", "program": "dft", "energy_above_hull_meV_per_atom": 0, "magnetic_order": "none"}, "notes_on_the_results": {"notes": ["The lowest of the face's empty states lies only 1.46 eV under the vacuum level, and so may reach well outside the face.", "The remaining notes are on the crystal's structure and ground state.", "At its size, the gap in r²SCAN is typically 20 to 40% too narrow, by our tests, and can be under half the real one."]}, "run_times": {"this_property": ["The learned potential PET-OMat, first guess at the structure, which DFT may not use (10 atoms): 11 s on 4 vCPUs (AMD EPYC).", "The learned potential PET-OMat, screening and relaxations of candidate slabs, 3 runs (at most 128 atoms): from 31 s (1 face) to 3.8 min (14 faces) on 16 vCPUs (AMD EPYC), summing to 5.3 min.", "r²SCAN relaxation in a fixed cell, 6 runs (cell with vacuum): from 12 s (20 atoms, 12 k-points, 4 steps) to 38 s (40 atoms, 18 k-points, 4 steps) on 16 vCPUs (AMD EPYC), summing to 2.2 min.", "r²SCAN single point, 6 runs (cell with vacuum): from 11 s (20 atoms, 28 k-points) to 35 s (30 atoms, 28 k-points) on 16 vCPUs (AMD EPYC), summing to 2.2 min.", "r²SCAN single point, 6 runs: from 16 s (20 atoms, 8 k-points, cell with vacuum) to 36 s (30 atoms, 8 k-points, cell with vacuum) on 4 vCPUs (AMD EPYC), summing to 2.1 min.", "r²SCAN single point with band energies, 3 runs (cell with vacuum): from 31 s (30 atoms, 35 k-points, bands at 26 k-points) to 50 s (40 atoms, 28 k-points, bands at 21 k-points) on 16 vCPUs (AMD EPYC), summing to 2.2 min.", "r²SCAN single point with band energies, 2 runs (10 atoms, bands at 1 k-point): 10 s (45 k-points) and 11 s (72 k-points) on 4 vCPUs (AMD EPYC).", "HSE06 single point with band energies (10 atoms, 72 k-points, bands at 1 k-point): 16 s on 16 vCPUs (AMD EPYC).", "HSE06 single point, 3 runs (cell with vacuum): from 33 s (20 atoms, 8 k-points) to 73 s (30 atoms, 8 k-points) on 16 vCPUs (AMD EPYC), summing to 2.3 min.", "Together these used 4.1 vCPU-hours.", "These runs were for 3 cuts of its faces together."]}}